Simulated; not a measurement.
{"formula": "Ti5Co4In", "space_group": "P4/mmm", "property": "Bader charges", "method": {"name": "r²SCAN, with Bader's analysis of the density", "program": "our DFT code", "known_error": "In our tests on over 100 crystals, our DFT code's and VASP's mean charges of an element differed by 0.01 e in the median, and by about 0.3 e at most, in perchlorates, where our DFT code's match a calculation with all the electrons."}, "notes": ["Sites are numbered by element in the order of the structure's list, and are given only where an element's atoms differ by 0.05 e or more.", "A Bader charge is not an oxidation state: in a salt it's usually smaller, and in an alloy it also counts how the atoms share the space.", "Our own script averages the atoms' charges, and gives any maximum of the density on a bond between two like atoms of a non-metal or metalloid to those atoms.", "Electrons between the atoms, as in an electride, count as an atom's unless the density has a maximum there.", "The remaining notes are on the crystal's structure and ground state.", "r²SCAN puts the magnetic metals Cr, Fe and Co too low in energy beside many of their compounds, so one that has been made can seem unstable, most of all where that element is among its competing phases.", "r²SCAN can give a metal moments that are too large, or that the real one lacks, and can choose the wrong order."], "caution": "The crystal's structure or ground state is in some doubt; see the notes after the results.", "structure": {"cell": {"a": 2.973, "c": 16.426}, "sites": [["Ti", "1a", 0, 0, 0], ["Ti", "2g", 0, 0, 0.1827], ["Ti", "2g", 0, 0, 0.3661], ["Co", "2h", 0.5, 0.5, 0.0912], ["Co", "2h", 0.5, 0.5, 0.2719], ["In", "1d", 0.5, 0.5, 0.5]], "relaxed_in": "r²SCAN", "starting_structure": "a calculated one from the Alexandria database"}, "values": {"mean_charges_e": {"Ti": 1.23, "Co": -1.33, "In": -0.81}, "charges_of_unlike_sites_e": {"Ti1": 1.32, "Ti2": 1.32, "Ti3": 1.09}, "mean_basin_volumes_Å3": {"Ti": 10.7, "Co": 16.9, "In": 24.2}}, "ground_state": {"method": "r²SCAN", "program": "our DFT code", "energy_above_hull_meV_per_atom": 28, "magnetic_order": "ferromagnetic", "kind_of_order_is_decided_in_this_method": false}, "notes_on_the_results": {"notes": ["The remaining notes are on the crystal's structure and ground state.", "The magnetic order is undecided, since the lowest states are too close to rank with confidence."]}, "run_times": {"this_property": ["Our DFT code, r²SCAN single point with Bader charges (10 atoms, 576 k-points, spin-polarised): 96 s on 4 vCPUs (AMD EPYC)."]}}